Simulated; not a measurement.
{"formula": "PbBiO2Cl", "space_group": "Cmcm", "property": "relaxed structure and ground state", "method": {"name": "revPBE+D3", "program": "dft", "in_general": "The crystal is relaxed with density functional theory in a plane-wave PAW code, using revPBE+D3, with spin. That is revPBE, a GGA functional, with the D3(BJ) correction for dispersion forces. DFT starts from a learned potential's guess (PET-MAD or PET-OMat) where that lies near the starting structure, and from the starting structure too where the guess goes far. A few collinear magnetic orders are tried wherever a moment survives, and the relaxation keeps the starting symmetry unless such an order lowers it. All this is at 0 K, for perfectly ordered crystals, without zero-point energy, spin–orbit coupling or a Hubbard U.", "caveats": ["Spin–orbit coupling, which is left out, may narrow this gap. In our tests on 266 insulators with bismuth, pooled over methods from PBE and r²SCAN to hybrids and G₀W₀, it took 0.45 eV off the gap in the median, and up to 1.7."]}, "values": {"volume_Å3_per_atom": 19.51, "density_g_per_cm3": 8.23, "formation_energy_eV_per_atom": -1.325, "band_gap_eV": 2.03, "least_direct_gap_eV": 2.05, "magnetic_order": "none"}, "structure": {"cell": {"a": 5.663, "b": 12.277, "c": 5.613}, "sites": [["Pb", "4c", 0, 0.1098, 0.25], ["Bi", "4c", 0, 0.4092, 0.25], ["O", "8e", 0.2618, 0, 0], ["Cl", "4c", 0, 0.754, 0.25]], "relaxed_in": "revPBE+D3", "starting_structure": "a measured one from the Crystallography Open Database", "before_relaxation": {"space_group": "Cmcm", "cell": {"a": 5.627, "b": 12.425, "c": 5.575}, "sites": [["Pb", "4c", 0, 0.115, 0.25], ["Bi", "4c", 0, 0.41, 0.25], ["O", "8e", 0.25, 0, 0], ["Cl", "4c", 0, 0.75, 0.25]]}}, "measured": ["Measured at an unlisted temperature: a = 5.627 Å, b = 12.425 Å and c = 5.575 Å (Arkiv for Mineralogi och Geologi 2, 565, 1960; COD 9012425). The relaxed volume is 0.1% larger. In the measured cell, the relaxed fractional coordinates put every atom within 0.07 Å of its measured place."], "notes_on_the_results": {"notes": ["Relaxed PbBiO₂Cl: space group Cmcm, 10 atoms in the primitive cell, 19.51 Å³ per atom, 8.23 g/cm³", "Neighbours: Pb has 4 O at 2.45 Å and 4 Cl (2 at 3.27 and 2 at 3.34 Å). Bi has 4 O at 2.24 Å [BiO₄, all to one side, with angles of 74, 77 and 120°]. O has 2 Bi at 2.24 Å and 2 Pb at 2.45 Å. Cl has 4 Pb (2 at 3.27 and 2 at 3.34 Å). The shortest Bi–Bi distance is 3.58 Å, Pb–Bi 3.68 Å and Pb–Pb 3.89 Å.", "Formation energy: −1.325 eV per atom, from fcc Pb (space group Fm-3m), rhombohedral Bi (space group R-3m), O₂ molecules and Cl₂ molecules.", "Magnetism: no moments survive from a start with parallel spins.", "Band gap (revPBE+D3): 2.03 eV, indirect, from a point near k = (0.12, 0, 0.15) to Γ. At their nearest, the two edges' k-points lie 0.22 Å⁻¹ apart. The least direct gap is 2.05 eV, at Γ. Spin–orbit coupling, which is left out, may narrow this gap. In our tests on 266 insulators with bismuth, pooled over methods from PBE and r²SCAN to hybrids and G₀W₀, it took 0.45 eV off the gap in the median, and up to 1.7. Here k is in the reciprocal axes of the conventional cell."]}, "run_times": {"this_calculation": ["revPBE+D3 single point (10 atoms, 48 k-points, spin-polarised): 5 s on 4 vCPUs (AMD EPYC).", "revPBE+D3 relaxation, 2 runs (10 atoms): 7 s (48 k-points, 7 steps) and 7 s (200 k-points, 2 steps) on 4 vCPUs (AMD EPYC).", "revPBE+D3 single point with band energies, 2 runs (10 atoms, 48 k-points): 4 s (bands at 19 k-points) and 6 s (bands at 59 k-points) on 4 vCPUs (AMD EPYC).", "s-dftd3, D3 dispersion energies at several volumes (10 atoms): 1 s on 4 vCPUs (AMD EPYC).", "Together these used 2.0 vCPU-minutes."]}}